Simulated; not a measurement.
{"formula": "CaCuP", "space_group": "P-6m2", "property": "optical response and colour of a metal", "method": {"name": "r²SCAN", "program": "dft", "known_error": "In our tests on 21 metals, its reflectance near 633 nm missed the measured one by 4 percentage points in the median, but by 19 to 28 in copper, TiN and AuAl₂, and in an earlier test by 38 in VN."}, "notes": ["The spectrum is that of independent particles, without local fields or spin–orbit coupling. The free electrons' damping isn't calculated, but taken as 0.1 eV. The transitions between bands are smeared by 0.1 eV, and their lifetimes, which would smooth peaks and dips, are left out.", "A reflectance is a flat surface's at normal incidence, and the colour is that of its mirror reflection in daylight. They and ε are means over polarisations. The film is free-standing and has that mean ε, and the sunlight is AM1.5G. The sphere is far smaller than the wavelength, and a value for a range is a mean over photon energy.", "r²SCAN puts the filled d bands of Cu too high, so any transitions from them begin too low, in a true metal by some tenths of an eV.", "The lowest plasmon is taken as the first energy at which ε₁ rises through zero with an ε₂ under 2, or under 5 if that zero is sharp. The strongest peak of energy loss can lie far higher."], "caution": "The crystal's structure or ground state is in some doubt; see the notes after the results.", "values": {"unscreened_plasma_energy_of_free_electrons_eV": 2.69, "least_unscreened_plasma_energy_over_polarisations_eV": 2.12, "polarisation_of_plasmon_and_onset": "across c", "lowest_plasmon_eV": 0.92, "interband_onset_eV": null, "width_of_clear_window_above_plasmon_eV": 0.8, "reflectance_percent": {"450 nm": 45, "550 nm": 40, "633 nm": 37, "650 nm": 36}, "permittivity_at_633_nm": {"ε1": 16, "ε2": 6.4}, "interband_ε2": {"0.5 eV": 5.9, "0.75 eV": 0.02, "1 eV": 0.0, "1.25 eV": 0.0, "1.5 eV": 0.04, "2 eV": 7.0, "3 eV": 9.6, "5 eV": 8.7}, "colour_CIELAB": {"L*": 70, "a*": -2, "b*": -5, "C*": 5}, "sunlight_absorbed_by_an_opaque_piece_percent": 65, "daylight_through_a_10_nm_film_percent": 33, "width_of_hyperbolic_range_eV": 0.09, "absorption_of_a_small_sphere_in_water_um2_per_um3": {"400 to 700 nm": 8.4, "700 to 1350 nm": 0.83}, "mean_interband_ε2_from_800_to_2500_nm": 0.38}, "structure": {"cell": {"a": 3.962, "c": 4.087}, "sites": [["Ca", "1a", 0, 0, 0], ["Cu", "1d", "1/3", "2/3", 0.5], ["P", "1f", "2/3", "1/3", 0.5]], "relaxed_in": "r²SCAN", "starting_structure": "a calculated one from the Alexandria database"}, "ground_state": {"method": "r²SCAN", "program": "dft", "energy_above_hull_meV_per_atom": 33, "magnetic_order": "none"}, "notes_on_the_results": {"notes": ["The free electrons' plasma energy is 2.69 eV (2.9 across c and 2.1 along c). The plasmon is given for light polarised across c, where the crystal conducts best. With the transitions between bands, the lowest plasmon lies at 0.92 eV, where that polarisation's ε₁ rises through zero and ε₂, with the free electrons' part, is 1.1. By axis, the lowest plasmons are: 0.92 eV across c and 0.74 eV along c.", "Up to 8 eV, the mean ε₂ of the transitions between bands has local peaks of 15 at 2.5 eV, 10 at 4.7 eV and 6.3 at 7.5 eV. For light polarised across c, the ε₂ of the transitions between bands is already over 1 at 0.3 eV, the lowest energy that is looked at, so no onset is given. But it falls under 1 higher up. Counting only energies below 5 eV, it stays there longest from 0.63 eV, and that stretch ends at 1.72 eV. It stays under 1 from the plasmon up to 1.72 eV, which is a clear window of 0.80 eV.", "At 633 nm, by axis, ε is 19 + 9.4i across c and 9.5 + 0.27i along c. Depending on the polarisation, it reflects 43% across c and 26% along c, a contrast of 17 points.", "Between 0.5 and 5 eV, a small sphere of it in water absorbs with its most prominent peak at 0.83 eV, where its cross-section for each volume is 39 μm² per μm³ and ε is −3.3 + 1.5i for the polarisation that absorbs most. By 5 eV that cross-section has risen further, to 50. The sphere's plasmon needs ε₁ near −3.5 and a small ε₂.", "From 0.79 eV to 0.88 eV the crystal is hyperbolic: ε₁ is negative for one polarisation and positive for another, and in both larger in size than ε₂. The loss matters least at 0.83 eV, where ε is −3.3 + 1.5i across c and 1.7 + 0.78i along c. Its lower end is set by the positive ε₁, and just beyond it ε is 0.83 + 0.93i along c. Its upper end is set by the negative ε₁, and just beyond it ε is −1.0 + 1.2i across c.", "The remaining notes are on the crystal's structure and ground state.", "The crystal lies 33 meV per atom above another structure of this formula, one from the Materials Project in space group P6_3/mmc."]}, "run_times": {"this_property": ["r²SCAN single point with independent-particle optics (3 atoms, 11×11×11 k-mesh, 40 bands, k·p interpolation between the k-points): 41 s on 4 vCPUs (Intel Xeon)."]}}